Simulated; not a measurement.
{"formula": "TiCoBi", "space_group": "F-43m", "property": "large polarons", "method": {"name": "r²SCAN, by Fröhlich's model and Feynman's solution of it, from the band masses, the Born charges and the vibrations at Γ", "program": "dft", "known_error": "In our tests on six simple semiconductors and halides, the electrons' coupling lay within 20% of the value that follows from measurements in five (listed by Devreese, arXiv:cond-mat/0004497) and was half of it in CuCl (whose measured phonon we took from memory), and holes, edges of d or f bands and compounds of Pb, Bi or Po weren't tested."}, "notes": ["Spin–orbit coupling is left out. Where an edge is made of the levels of Bi, other than s levels, it can change that carrier's mass severalfold, and the other values change with the mass.", "Masses are in electron masses, at the polar phonons' energy from each band edge, and α is the Fröhlich coupling. The model leaves out short-range forces, which can trap a carrier whatever its α.", "The remaining notes are on the crystal's structure and ground state.", "r²SCAN puts the magnetic metals Cr, Fe and Co too low in energy beside many of their compounds, so one that has been made can seem unstable, most of all where that element is among its competing phases."], "caution": "Some of these results are doubtful; see the notes after them.", "values": {"electron_frohlich_coupling": 0.482, "electron_polaron_binding_meV": 18, "electron_polaron_mass_m_e": 2.1, "hole_frohlich_coupling": 0.344, "hole_polaron_binding_meV": 13, "hole_polaron_mass_m_e": 1.1, "mean_longitudinal_polar_phonon_meV": 37}, "structure": {"cell": {"a": 5.987}, "sites": [["Ti", "4a", 0, 0, 0], ["Co", "4c", 0.25, 0.25, 0.25], ["Bi", "4b", 0.5, 0.5, 0.5]], "relaxed_in": "r²SCAN", "starting_structure": "a calculated one, made by putting other elements into a structure from the Materials Project or the Crystallography Open Database and relaxing it with the learned potential PET-OMat"}, "ground_state": {"method": "r²SCAN", "program": "dft", "energy_above_hull_meV_per_atom": 1, "magnetic_order": "none"}, "notes_on_the_results": {"notes": ["ε∞ is 20.41 and ε₀ is 32.0, and 1/ε∞ − 1/ε₀, as a mean over directions, is 0.0178. The longitudinal polar modes that screen most lie at about 37 meV.", "Electrons, at X: the conductivity mass is 1.9, and α uses ⟨√m⟩² = 2.0. Summed over the polar modes, α is 0.48, and with a mean phonon of 37 meV the length √(ħ/2mω) is 7.2 Å. The polaron is bound by 17.9 meV, and its mass is 2.1.", "Holes, at Γ: the conductivity mass is 1.0, and α uses ⟨√m⟩² = 1.0, over 3 bands. Summed over the polar modes, α is 0.34, and with a mean phonon of 37 meV the length √(ħ/2mω) is 10.1 Å. The polaron is bound by 12.8 meV, and its mass is 1.1. By direction and band, the masses run from about 0.27 to 3.9 or more, so one mass stands for them only roughly. Another valley at L, 0.14 eV further from the gap, is left out.", "With so narrow a calculated gap, ε∞ and a light band's mass can be far off, and the polarons' values with them.", "The remaining notes are on the crystal's structure and ground state.", "Spin–orbit coupling narrows the gap in r²SCAN little, if at all. In our tests on such compounds of Pb, Bi or Po, that gap was typically 20 to 30% narrower than HSE06's, which may itself be too wide."]}, "run_times": {"this_property": ["r²SCAN DFPT Γ-point phonons, permittivity and Born charges with their ground state (3 atoms, 7×7×7 k-mesh, further k-points of its own for the field's response): 29 s on 4 vCPUs (Intel Xeon).", "r²SCAN single point with band energies, 5 runs (3 atoms, 6×6×6 k-mesh): from 5 s (bands at 3 k-points) to 10 s (bands at 49 k-points) on 4 vCPUs (Intel Xeon), summing to 38 s.", "Together these used 4.5 vCPU-minutes."]}}